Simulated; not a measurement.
{"formula": "La3YO6", "space_group": "Ia-3", "property": "Seebeck coefficient against doping and temperature", "of": {"carriers": "holes"}, "method": {"name": "Boltzmann equation at a constant relaxation time, on HSE06's bands with spin–orbit coupling, as our own script fitted them to its levels and r²SCAN's", "program": "The DFT code and BoltzTraP2 26.3.1"}, "notes": ["BoltzTraP2 interpolated the bands from 39 k-points that symmetry leaves distinct, and misses further points near the edges by about 2 meV.", "Each mass is that of one parabolic band with as many holes and the same conductivity or Seebeck coefficient.", "While one sign of carrier conducts, the coefficient depends on how the relaxation time changes with energy, and not on its length. The second set of values has scattering in proportion to the density of states, which in doped crystals missed measurements by more, nearly always falling short, and sometimes had the wrong sign.", "Doping only moves the Fermi level in the static crystal's bands, which is crude at 10²¹ per cm³. Phonon drag and polarons are left out, and whether the crystal can be so doped or so heated isn't calculated.", "The remaining notes are on the crystal's structure and ground state.", "The gap in r²SCAN is typically 20 to 30% too narrow, by our tests."], "caution": "Some of these results are doubtful; see the notes after them.", "values": {"net_doping_per_cm3": [1e+18, 1e+19, 1e+20, 1e+21], "seebeck_coefficient_microvolt_per_K": {"300 K": [549, 353, 174, 59], "600 K": [681, 483, 290, 124], "900 K": [764, 565, 369, 186]}, "seebeck_coefficient_with_scattering_by_density_of_states_microvolt_per_K": {"300 K": [471, 275, 96, -26], "600 K": [596, 398, 204, 30], "900 K": [677, 479, 281, 92]}, "conductivity_over_relaxation_time_1e18_per_ohm_m_s": {"300 K": [0.014, 0.14, 1.2, 5.9], "600 K": [0.006, 0.06, 0.56, 3.6], "900 K": [0.003, 0.03, 0.29, 2.3]}, "fermi_level_below_the_valence_band_top_eV": {"300 K": [-0.1, -0.04, 0.03, 0.13], "600 K": [-0.3, -0.18, -0.05, 0.08], "900 K": [-0.53, -0.35, -0.17, 0.01]}, "conductivity_mass_in_electron_masses": {"300 K": [2.0, 2.1, 2.4, 4.8], "600 K": [4.7, 4.7, 5.0, 7.8], "900 K": [9.3, 9.3, 9.6, 12]}, "seebeck_mass_in_electron_masses": {"300 K": [1.5, 1.6, 1.7, 2.0], "600 K": [2.1, 2.1, 2.2, 2.4], "900 K": [2.7, 2.7, 2.7, 2.8]}, "highest_power_factor_over_relaxation_time_1e10_W_per_m_K2_s": {"300 K": 3.7, "600 K": 6.4, "900 K": 8.0}, "doping_at_that_power_factor_per_cm3": {"300 K": 2e+20, "600 K": 4e+20, "900 K": 1e+21}, "seebeck_coefficient_at_that_power_factor_microvolt_per_K": {"300 K": 146, "600 K": 179, "900 K": 186}, "gap_of_these_bands_eV": 4.51}, "structure": {"cell": {"a": 11.192}, "sites": [["La", "24d", 0.2815, 0, 0.25], ["Y", "8a", 0, 0, 0], ["O", "48e", 0.0954, 0.1343, 0.6266]], "relaxed_in": "r²SCAN", "starting_structure": "an ordered model of a disordered alloy, made by putting other elements into a structure from the Materials Project or the Crystallography Open Database and relaxing it with the learned potential PET-OMat"}, "ground_state": {"method": "r²SCAN", "program": "dft", "energy_above_hull_meV_per_atom": 23, "magnetic_order": "none"}, "notes_on_the_results": {"notes": ["The bands are r²SCAN's, corrected by a fit to HSE06's own levels at 33 k-points. Near the edges the fit misses a point that is left out of it by about 2 meV, on average.", "The bands have a gap of 4.51 eV, against a gap of 3.47 eV in r²SCAN with spin–orbit coupling. HSE06 places f bands only roughly, so these results would be unreliable if the narrow f bands of La lay near a band edge, which this calculation doesn't tell.", "Within 0.3 eV of their top, the valence bands have maxima at H (one valley), at N (6 valleys, 0.17 eV lower), at Γ (one valley, 0.18 eV lower), at H (one valley, shared by 2 bands, 0.21 eV lower) and further off at other points. Valleys with a barrier of under 15 meV between them count as one.", "The highest power factor is sought among the dopings of 10¹⁷ to 10²¹ per cm³ that give the coefficient the carriers' own sign, and leave the Fermi level within 0.5 eV of the gap. At 900 K it is still rising at one of those limits.", "The remaining notes are on the crystal's structure and ground state.", "Another structure of this formula, one built by analogy in space group R-3, lies 20 meV per atom below the crystal."], "on_the_method": {"known_error": "In our only tests with gaps over 1 eV in r²SCAN, on three oxides and TiCoSb, whose gaps reach 2.2 eV, it fell short of all 14 measured coefficients, typically by a third."}}, "run_times": {"this_property": ["r²SCAN+SOC single point with band energies, 6 runs (40 atoms, 3×3×3 k-mesh): from 26 s (bands at 2 k-points) to 90 s (bands at 26 k-points) on 16 vCPUs (AMD EPYC), summing to 5.2 min.", "Gaussian-process model of a hybrid's correction to the bands, 3 runs: 1 s each on 4 vCPUs, summing to 3 s.", "HSE06+SOC single point with band energies, 5 runs (40 atoms, 2×2×2 k-mesh, bands at 6 k-points, light settings): 2.8 to 4.7 min each on 32 vCPUs (AMD EPYC), summing to 20 min.", "BoltzTraP2, band interpolation and Boltzmann transport (40 atoms, 37 bands, 39 irreducible k-points): 5 s on 4 vCPUs (Intel Xeon).", "BoltzTraP2, band interpolation and search for valleys (40 atoms, 37 bands, 39 irreducible k-points): 2 s on 4 vCPUs (Intel Xeon).", "Together these used 12 vCPU-hours."]}}